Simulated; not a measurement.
{"formula": "CaTcO3", "space_group": "Pnma", "property": "lattice thermal conductivity", "of": {"temperature_K": 600}, "method": {"name": "the phonons' Boltzmann equation with three-phonon, four-phonon and isotope scattering but none by spins, and wave-like tunnelling between branches, on forces from r²SCAN", "program": "The DFT code, phono3py 4.13 and FourPhonon 1.3, with our own scripts for the force constants", "known_error": "In our test of r²SCAN near 300 K on 44 crystals that are bonded in three dimensions, it lay typically 13% above single crystals' measured values and 50% above polycrystals', and one in ten was off by a factor of 2. None of those was a metal or a magnet, or held hydrogen."}, "notes": ["The conductivity is a mean over directions, for the perfect lattice as it is at 0 K, whether or not that survives to this temperature.", "The force constants were fitted to the forces in 70 randomly displaced supercells, with Born charges found by perturbation theory with PBEsol+U, on the crystal as relaxed in that, with a U of 3.5 eV on Tc.", "The forces are those of the antiferromagnetic state that was calculated, at 0 K. Heat that the spins carry is left out, and so is their scattering of phonons. That scattering would lower the lattice's part, above all where the spins are disordered. In our test at 300 K, MnF₂, MnO and MnTe, and NiO and Fe₂O₃ with a U, came out at 0.7 to 1.4 times their measured conductivities, but Cr₂O₃ at 3.4 times.", "The strongest bonds set the cubic forces' share, which says little of a loosely held atom.", "The carriers' medians are weighted by the heat that each mode carries, and that of the free path needn't be the product of the other two. These medians follow whichever modes still carry the heat, so more scattering can raise them.", "Branches are counted from the lowest at each wavevector.", "The phonons' mesh has 315 wavevectors, and a listed mode's share of the heat is that of all its equivalent wavevectors together. The modes nearest Γ also stand for the longer waves that the mesh misses, so their shares, and those of the lowest frequencies, depend on the mesh.", "Tunnelling between branches is in the conductivity, and is left out of the shares of the heat and of the medians.", "An element's sites are numbered in the order in which the structure lists them.", "The heat capacity and the diffusivity too are the vibrations' alone.", "Tc is taken as one isotope, and the defects that radioactive decay leaves in a real crystal, which lower its conductivity, are left out.", "Wavevectors q are in the reciprocal axes of the conventional cell.", "The remaining notes are on the crystal's structure and ground state.", "r²SCAN can choose the wrong magnetic order, or give one to a crystal that really has none."], "caution": "The crystal's structure or ground state is in some doubt; see the notes after the results.", "values": {"conductivity_W_per_m_K": 4.5, "conductivity_by_axis_W_per_m_K": {"a": 4.5, "b": 4.4, "c": 4.5}, "isotopically_pure_conductivity_W_per_m_K": 4.5, "conductivity_in_100_nm_grains_W_per_m_K": 3.7, "frequency_below_which_heat_is_carried_in_100_nm_grains_cm-1": {"50%": 105, "90%": 445}, "percent_of_heat_by_the_lowest_three_branches_in_100_nm_grains": 62, "lattice_thermal_diffusivity_mm2_per_s": 1.3, "isochoric_heat_capacity_MJ_per_m3_K": 3.34, "heat_carriers": {"median_free_path_nm": 13, "median_speed_km_per_s": 3.7, "median_lifetime_ps": 3.3, "percent_of_heat_capacity_that_carries_half_the_heat": 0.86}, "frequency_below_which_heat_is_carried_cm-1": {"50%": 92, "90%": 333}, "percent_of_heat_by_frequency_cm-1": {"0 to 100": 56, "100 to 200": 25, "200 to 300": 8, "300 to 400": 2, "400 to 500": 1, "500 to 600": 5, "over 600": 3}, "percent_of_heat_by_branch": {"1": 25, "2": 19, "3": 25, "4": 3, "5": 2, "6": 1, "7 to 60": 25}, "modes_that_carry_the_most_heat": [{"branch": 3, "at": "q = (0, 0, 1/9)", "equivalent_wavevectors": 2, "frequency_cm-1": 50, "speed_km_per_s": 7.2, "lifetime_ps": 15, "percent_of_heat": 3.4}, {"branch": 3, "at": "q = (1/7, 0, 0)", "equivalent_wavevectors": 2, "frequency_cm-1": 65, "speed_km_per_s": 7.4, "lifetime_ps": 9.6, "percent_of_heat": 3.1}, {"branch": 3, "at": "q = (1/7, 1/5, 1/9)", "equivalent_wavevectors": 8, "frequency_cm-1": 105, "speed_km_per_s": 7.0, "lifetime_ps": 3.3, "percent_of_heat": 2.7}, {"branch": 3, "at": "q = (1/7, 1/5, 0)", "equivalent_wavevectors": 4, "frequency_cm-1": 92, "speed_km_per_s": 7.2, "lifetime_ps": 5.1, "percent_of_heat": 2.7}, {"branch": 3, "at": "q = (0, 1/5, 0)", "equivalent_wavevectors": 2, "frequency_cm-1": 69, "speed_km_per_s": 7.7, "lifetime_ps": 7.3, "percent_of_heat": 2.6}, {"branch": 3, "at": "q = (0, 1/5, 1/9)", "equivalent_wavevectors": 4, "frequency_cm-1": 81, "speed_km_per_s": 7.0, "lifetime_ps": 5.0, "percent_of_heat": 2.4}, {"branch": 3, "at": "q = (1/7, 0, 1/9)", "equivalent_wavevectors": 4, "frequency_cm-1": 88, "speed_km_per_s": 7.5, "lifetime_ps": 4.0, "percent_of_heat": 2.1}, {"branch": 1, "at": "q = (1/7, 0, 1/9)", "equivalent_wavevectors": 4, "frequency_cm-1": 39, "speed_km_per_s": 3.7, "lifetime_ps": 16, "percent_of_heat": 2.1}], "heat_capacity_weighted_anharmonic_linewidth_percent_of_frequency": 3.5, "cubic_forces_at_classical_thermal_displacements_percent_of_harmonic": 22, "four_phonon_percent_of_heat_carrying_phonons_scattering": 13, "tunnelling_percent_of_conductivity": 16}, "structure": {"cell": {"a": 5.559, "b": 7.723, "c": 5.397}, "sites": [["Ca", "4c", 0.0539, 0.25, 0.4869], ["Tc", "4a", 0, 0, 0], ["O", "4c", 0.4728, 0.25, 0.5925], ["O", "8d", 0.2041, 0.5476, 0.7007]], "relaxed_in": "r²SCAN", "starting_structure": "a measured one from the Crystallography Open Database"}, "ground_state": {"method": "r²SCAN", "program": "dft", "energy_above_hull_meV_per_atom": 0, "magnetic_order": "antiferromagnetic"}, "notes_on_the_results": {"notes": ["The conductivity would be 14% higher without four-phonon scattering, and unchanged in the relaxation-time approximation.", "Our own correction for the longest sound waves, which phono3py's mesh samples poorly, gives 12% of the conductivity.", "The grains' walls are taken to scatter every phonon. The conductivity in grains includes 0.70 W/(m K) of tunnelling, which was calculated again with the walls' scattering added to the modes' widths.", "Tunnelling isn't calculated again for the mean values without four-phonon scattering and with one isotope of each element, but is held at 0.69 W/(m K).", "By the fitted force constants, the lowest optical mode at Γ is 116 cm⁻¹, with 48% of its kinetic energy on Tc, 27% on O (26% on O2) and 25% on Ca; and the lowest mode of the waves that double the cell, at q = (0, 1/2, 0), is 79 cm⁻¹, moving the atoms mostly along c, with 53% of its kinetic energy on Tc, 27% on O (20% on O2) and 21% on Ca. A mode can be low because its atoms are heavy, so these shares needn't show which atom is held most loosely.", "A separate calculation of its harmonic spectrum, by frozen waves, found no imaginary mode at its own wavevectors.", "The remaining notes are on the crystal's structure and ground state.", "Without a U, the gap in r²SCAN of a compound with moments on an open d shell can be several times too narrow."]}, "run_times": {"this_property": ["Drawing of randomly displaced supercells: 2 s on 4 vCPUs (AMD EPYC).", "r²SCAN single point, 74 runs (spin-polarised): from 18 s (60 atoms, 9 k-points) to 95 s (100 atoms, 18 k-points) on 16 vCPUs, summing to 48 min.", "PBEsol+U single point (20 atoms, 36 k-points, spin-polarised): 15 s on 4 vCPUs (AMD EPYC).", "PBEsol+U single point (20 atoms, 180 k-points, spin-polarised): 17 s on 16 vCPUs (AMD EPYC).", "PBEsol+U relaxation (20 atoms, 36 k-points, spin-polarised, 5 steps): 10 s on 16 vCPUs (AMD EPYC).", "PBEsol+U single point with band energies, 6 runs (20 atoms, 180 k-points, spin-polarised): from 12 s (bands at 15 k-points) to 32 s (bands at 102 k-points) on 16 vCPUs (AMD EPYC), summing to 2.0 min.", "PBEsol+U DFPT permittivity and Born charges with their ground state (20 atoms, 72 k-points, further k-points of its own for the field's response, spin-polarised): 71 s on 16 vCPUs (AMD EPYC).", "phono3py and FourPhonon, phonon Boltzmann transport with three-phonon scattering and randomly sampled four-phonon processes, after a fit of force constants to given forces (20 atoms, 315 three-phonon q-points): 3.9 min on 16 vCPUs (AMD EPYC).", "Together these used 15 vCPU-hours."]}}